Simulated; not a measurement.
{"formula": "ScZrS", "space_group": "P4/nmm", "property": "Bader charges", "method": {"name": "r²SCAN, with Bader's analysis of the density", "program": "our DFT code", "known_error": "In our tests on over 100 crystals, our DFT code's and VASP's mean charges of an element differed by 0.01 e in the median, and by about 0.3 e at most, in perchlorates, where our DFT code's match a calculation with all the electrons."}, "notes": ["A Bader charge is not an oxidation state: in a salt it's usually smaller, and in an alloy it also counts how the atoms share the space.", "Our own script averages the atoms' charges, and gives any maximum of the density on a bond between two like atoms of a non-metal or metalloid to those atoms.", "Electrons between the atoms, as in an electride, count as an atom's unless the density has a maximum there."], "caution": "The crystal's structure or ground state is in some doubt; see the notes after the results.", "structure": {"origin_choice": 2, "cell": {"a": 3.725, "c": 8.674}, "sites": [["Sc", "2c", 0.25, 0.25, 0.1756], ["Zr", "2c", 0.25, 0.25, 0.5702], ["S", "2c", 0.25, 0.25, 0.8701]], "relaxed_in": "r²SCAN", "starting_structure": "a calculated one from the Alexandria database"}, "values": {"mean_charges_e": {"Sc": 1.56, "Zr": -0.05, "S": -1.52}, "mean_basin_volumes_Å3": {"Sc": 11.9, "Zr": 24.1, "S": 24.1}}, "ground_state": {"method": "r²SCAN", "program": "our DFT code", "energy_above_hull_meV_per_atom": 83, "magnetic_order": "ferromagnetic"}, "notes_on_the_results": {"notes": ["The remaining notes are on the crystal's structure and ground state.", "DFT often gives a metal weak moments that the real one lacks, so this one's may not be real."]}, "run_times": {"this_property": ["Our DFT code, r²SCAN single point with Bader charges (6 atoms, 726 k-points, spin-polarised): 48 s on 4 vCPUs (Intel Xeon)."]}}